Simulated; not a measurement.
{"formula": "Sr2Sn3O8", "space_group": "P6_3mc", "property": "Pockels effect", "method": {"name": "r²SCAN perturbation theory for χ⁽²⁾, the Raman tensors, the Born charges and the vibrations at Γ, in a clamped cell at 0 K and at low optical frequency", "program": "The DFT code, with our own scripts for combining those by Veithen, Gonze and Ghosez's formula", "known_error": "In our tests on ten bulk crystals with gaps over 1.5 eV in r²SCAN, a main entry was typically 16% from the measured one and 0.6 to 1.3 times it, but three or four times off against films of AlN and GaN, and other entries were rougher."}, "notes": ["r is in Voigt's notation, with x along a and z along c. Symmetry gives the entries that aren't listed, and all change sign in the inverted crystal.", "Each largest value is over all polarisations of the light and directions of the field. The field's sense, which isn't given, is the one that makes r positive, and its parts' signs follow that.", "A field E changes the refractive index n by −n³rE/2.", "Where a cation has a lone pair, as Pb, Bi and Sn can, r²SCAN can greatly overstate the polar distortion, as it did in PbTiO₃ and Sn₂P₂S₆.", "The values leave out spin–orbit coupling.", "The remaining notes are on the crystal's structure and ground state.", "The gap in r²SCAN is typically 20 to 30% too narrow, by our tests."], "caution": "The crystal's structure or ground state is in some doubt; see the notes after the results.", "structure": {"cell": {"a": 6.429, "c": 11.265}, "sites": [["Sr", "2b", "1/3", "2/3", 0], ["Sr", "2b", "1/3", "2/3", 0.3971], ["Sn", "6c", 0.1644, 0.8356, 0.6816], ["O", "2a", 0, 0, 0.083], ["O", "2b", "1/3", "2/3", 0.7815], ["O", "6c", 0.1568, 0.8432, 0.2706], ["O", "6c", 0.4758, 0.5242, 0.5818]], "relaxed_in": "r²SCAN", "starting_structure": "a calculated one from the Alexandria database"}, "values": {"largest_r_pm_per_V": 1.88, "largest_n3r_pm_per_V": 9.81, "largest_n3r_over_the_permittivity_along_the_field_pm_per_V": 1.34, "of_the_largest_r": {"light_polarised": "along c", "field": "along c", "electrons_part_pm_per_V": 0.78, "ions_part_pm_per_V": 1.1, "clamped_permittivity_along_the_field": 7.34, "vibrations_that_give_most": [{"frequency_cm-1": 133, "part_pm_per_V": 1.22, "kinetic_energy": "86% on Sr"}, {"frequency_cm-1": 173, "part_pm_per_V": -0.44, "kinetic_energy": "77% on Sr, 12% on O and 11% on Sn"}, {"frequency_cm-1": 600, "part_pm_per_V": 0.32, "kinetic_energy": "97% on O"}]}, "r_pm_per_V": {"r33": 1.88, "r51": -0.3, "r13": -0.19}, "electrons_parts_pm_per_V": {"r33": 0.78, "r51": -0.15, "r13": -0.12}, "ions_parts_pm_per_V": {"r33": 1.1, "r51": -0.15, "r13": -0.06}, "refractive_indices_for_light_polarised": {"across c": 1.897, "along c": 1.733}}, "ground_state": {"method": "r²SCAN", "program": "dft", "energy_above_hull_meV_per_atom": 126, "magnetic_order": "none"}, "notes_on_the_results": {"notes": ["The electrons' response keeps r²SCAN's own gap, which is about 2.6 eV on its k-mesh, though a mesh can miss the band edges. The cell is clamped, as above its acoustic resonances, so the part that a piezoelectric strain adds is left out.", "The product n³r is largest for about the same light and field as r.", "The ratio of n³r to the clamped permittivity along the field is largest for about the same light and field as r.", "The remaining notes are on the crystal's structure and ground state.", "Another structure of this formula, one built by analogy in space group C2/m, lies 106 meV per atom below the crystal."]}, "run_times": {"this_property": ["r²SCAN DFPT Raman tensors and χ⁽²⁾ with their ground state (26 atoms, 32 k-points, 75-point k-mesh for the density and further k-points of its own for the field's response): 3.7 min on 16 vCPUs (Intel Xeon).", "r²SCAN DFPT Γ-point phonons, permittivity and Born charges with their ground state (26 atoms, 75 k-points, further k-points of its own for the field's response): 2.0 min on 16 vCPUs (AMD EPYC).", "Together these used 91 vCPU-minutes."]}}